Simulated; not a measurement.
{"formula": "Zn2TeSe", "space_group": "Cm", "property": "vacancy", "of": {"defect": "Te vacancy", "site": ["Te", "2a", 0.6761, 0, 0.54], "charge": 0}, "method": {"name": "r²SCAN+rVV10 supercell, relaxed in a fixed cell", "program": "dft", "known_error": "In 25 pure metals the vacancy's energy was 0.3 eV from the measured one on average and up to 1.1 eV off, and five vacancies other than O's in compounds with a gap were 0.2 to 1.1 eV too low; no alloy or metallic compound was checked, and of magnetic compounds only two oxides, whose O vacancies were 0.3 and 0.9 eV too high."}, "notes": ["It is in a supercell of 64 atoms that repeats every 11.0 Å.", "In the compound the chemical potential of Te is at most its element's, and wherever it is lower, the vacancy costs less by as much.", "Only the neutral defect was calculated, though in a crystal with a gap a charged one may cost less.", "An element's sites are numbered in the order in which the structure lists them.", "The values leave out spin–orbit coupling.", "The remaining notes are on the crystal's structure and ground state.", "The gap in r²SCAN+rVV10 is typically 20 to 30% too narrow, by our tests.", "With spin–orbit coupling a gap in r²SCAN+rVV10 is usually too narrow, so it needn't be nearer the real one than the gap without."], "values": {"formation_energy_with_its_atom_put_in_its_element_eV": 3.27, "the_same_with_no_atom_moved_eV": 4.37, "element_as": "trigonal Te (space group P3_121)", "change_of_net_moment_muB": 0.0}, "structure": {"cell": {"a": 13.736, "b": 4.154, "c": 7.17, "beta": 100.22}, "sites": [["Zn", "2a", 0, 0, 0], ["Zn", "2a", 0.2363, 0, 0.7482], ["Zn", "2a", 0.4827, 0, 0.4668], ["Zn", "2a", 0.7463, 0, 0.2215], ["Te", "2a", 0.4301, 0, 0.8009], ["Te", "2a", 0.6761, 0, 0.54], ["Se", "2a", 0.1819, 0, 0.0543], ["Se", "2a", 0.9276, 0, 0.2906]], "relaxed_in": "r²SCAN+rVV10", "starting_structure": "a calculated one from the Alexandria database"}, "ground_state": {"method": "r²SCAN+rVV10", "program": "dft", "energy_above_hull_meV_per_atom": 18, "magnetic_order": "none"}, "notes_on_the_results": {"notes": ["Of the sites that DFT relaxed, the cheapest is Te2.", "Relaxing moves the nearest atoms: 4 Zn by between 0.71 Å inwards and 0.51 Å outwards. The only distance that shortens by 0.4 Å or more, to under 3.6 Å, is Zn–Zn, from 4.15 to 2.50 Å.", "The crystal's gap in r²SCAN+rVV10 is 1.59 eV, and the vacancy leaves no level deep in it, and no free electrons or holes. Its filled levels lie in the valence band or near it, so any electrons that it frees lie that low, which doesn't rule out a deep donor.", "A learned potential (PET-OMat) gave DFT its first guesses. It also pushed the atoms around this vacancy to look for other minima, and the lowest that it reached in that way led DFT to the same energy as another starting structure. From the undistorted crystal, DFT reached the same energy. Also relaxed: Te1 from its first guess, 0.01 eV higher (its largest move is Zn's 0.84 Å and its shortest new contact is Zn–Zn at 2.50 Å); Te1 from a pushed guess, 0.16 eV higher (its largest move is Zn's 0.98 Å and its shortest new contact is Zn–Zn at 2.50 Å)."]}, "run_times": {"this_property": ["The learned potential PET-OMat, relaxations of a supercell with a vacancy (63 atoms, 2 defect positions): 47 s on 16 vCPUs (AMD EPYC).", "r²SCAN+rVV10 relaxation in a fixed cell, 7 runs (4 k-points): from 26 s (64 atoms, 5 steps) to 59 s (63 atoms, 11 steps) on 16 vCPUs (AMD EPYC), summing to 4.8 min.", "r²SCAN+rVV10 single point, 16 runs (63 atoms): from 16 s (4 k-points) to 58 s (4 k-points, spin-polarised) on 16 vCPUs, summing to 8.6 min.", "r²SCAN+rVV10 single point, 2 runs (8 atoms): 11 s (32 k-points) and 21 s (96 k-points) on 4 vCPUs (AMD EPYC).", "Together these used 3.8 vCPU-hours.", "Its runs, timed or not, include those on the perfect crystal, but not any shared ones behind its element's energy."]}}